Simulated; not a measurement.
{"formula": "Rb2Sr2NpO6", "space_group": "C2/m", "property": "relaxed structure and formation energy", "method": {"name": "r²SCAN", "program": "dft", "known_error": "On compounds of Pa to Cm in our tests, with or without rVV10, it missed over 50 measured formation enthalpies by 0.07 to 0.08 eV per atom and 147 volumes by 2.2% on average."}, "notes": ["A learned potential took the relaxation's first steps, and DFT finished it. No distortion of lower symmetry was looked for, except any that an order of spins or orbitals brings, so the crystal may be unstable against one.", "The values with spin–orbit coupling rest on a further run, with no atom moved and the spins started along c. All the others leave it out. With Pa to Cm we haven't tested the coupling's effect on the formation energy against measurement, and it can differ much between functionals and between programs.", "The hull is built from a list of measured and predicted phases of these elements, in the same method. Most of those were relaxed by a learned potential and then loosely by DFT, which in a few left the potential's cell as it was.", "In our tests the cohesive energies of Th to Cm missed by up to 1 eV per atom.", "A label such as O1 counts that element's sites, in the structure's order.", "The formation energy is relative to bcc Rb, fcc Sr (ferromagnetic in r²SCAN, unlike the real metal; the moments lower that metal by about 8 meV per Sr atom), α-Np and O₂ molecules.", "Our list of phases has no other structure of this formula, so none was compared.", "A partly filled 5f shell has several states in r²SCAN, and a calculation can end in one that is up to 0.1 eV per atom above the lowest, with another gap and another ranking of the magnetic orders.", "The moments on neptunium are the spins alone, without the orbital moment, which opposes the spin and is usually as large or larger. The real moments on neptunium, and their order, may be quite different, or they may vanish.", "Neptunium has no stable isotope, so this crystal is radioactive.", "With spin–orbit coupling a gap in r²SCAN is usually too narrow, so it needn't be nearer the real one than the gap without.", "r²SCAN can choose the wrong magnetic order, or give one to a crystal that really has none."], "caution": "Some of these results are doubtful; see the notes after them.", "values": {"formation_energy_eV_per_atom": -2.792, "energy_above_hull_meV_per_atom": 13, "cohesive_energy_eV_per_atom": 5.2, "band_gap_eV": 2.25, "gap_is_direct": true, "least_direct_gap_eV": 2.25, "density_g_per_cm3": 5.12, "volume_Å3_per_atom": 20.03, "magnetic_order": "ferromagnetic", "kind_of_order_is_decided_in_this_method": false, "net_moment_μB_per_formula_unit": 1.0, "formation_energy_with_spin_orbit_eV_per_atom": -2.818, "band_gap_with_spin_orbit_eV": 1.92, "dimensions_of_bonding": 3, "is_polar": false, "nearest_neighbours_Å": {"Np–O": 2.08, "Sr–O": 2.49, "Rb–O": 2.88}, "neighbours": {"Rb": "6 O (2 at 2.88, 2 at 2.90 and 2 at 3.18 Å)", "Sr": "6 O (2 at 2.49, 2 at 2.53 and 2 at 2.55 Å)", "Np": "6 O (2 at 2.08 and 4 at 2.09 Å) [NpO₆ octahedron, angles 85 to 95°]", "O1": "1 Np at 2.08 Å, 2 Sr at 2.53 Å and 2 Rb at 2.88 Å", "O2": "1 Np at 2.09 Å, 2 Sr at 2.49 and 2.55 Å and 2 Rb at 2.90 and 3.18 Å"}, "shortest_distances_of_other_pairs_Å": {"Sr–Sr": 3.47, "Rb–Rb": 3.58, "Sr–Np": 3.59, "Rb–Sr": 3.86, "Rb–Np": 3.89}, "lowest_mixture_of_other_formulas": [{"formula": "Rb2NpO4", "space_group": "I4/mmm", "share_of_atoms": 0.636, "formation_energy_eV_per_atom": -2.708, "structure_is_from": "the Materials Project"}, {"formula": "SrO", "space_group": "Fm-3m", "share_of_atoms": 0.364, "formation_energy_eV_per_atom": -2.976, "structure_is_from": "the Materials Project"}], "energy_above_that_mixture_meV_per_atom": 13}, "structure": {"cell": {"a": 6.321, "b": 10.644, "c": 6.867, "beta": 107.45}, "sites": [["Rb", "4g", 0, 0.1709, 0], ["Sr", "4h", 0, 0.337, 0.5], ["Np", "2c", 0, 0, 0.5], ["O", "4i", 0.2162, 0, 0.3245], ["O", "8j", 0.1939, 0.1447, 0.6698]], "relaxed_in": "r²SCAN", "before_relaxation": {"source": "a calculated one from the Alexandria database", "space_group": "C2/m", "cell": {"a": 6.366, "b": 10.739, "c": 6.945, "beta": 107.09}, "sites": [["Rb", "4g", 0, 0.1687, 0], ["Sr", "4h", 0, 0.3366, 0.5], ["Np", "2c", 0, 0, 0.5], ["O", "4i", 0.2177, 0, 0.3255], ["O", "8j", 0.1924, 0.1443, 0.669]]}}, "notes_on_the_results": {"notes": ["The lowest orders that were compared lie within 1 meV per magnetic atom of each other, so in this method the crystal would order only below about 10 K, if at all, unless other pairs of spins couple more strongly.", "Through its 6 O, Sr shares edges with 3 Sr and 3 Np. Through its 6 O, Np shares edges with 6 Sr. That count leaves out Rb.", "The relaxed crystal is itself among the listed phases, one from Alexandria.", "The magnetic order is undecided, since the lowest states are too close to rank with confidence.", "The band gap is direct, at Γ. Both edges of the gap belong to the majority spin. The valence bands are as high at the zone-boundary point k = (0, 0, 0.5), to within 0.01 eV. r²SCAN puts the filled 5f levels of neptunium too high and the empty ones too low, so the real gap may be much wider than r²SCAN's, as it was by 1.5 to 2 eV in our tests of three dioxides. Here k is in the reciprocal axes of the conventional cell."]}, "run_times": {"relaxation_and_ground_state": ["The learned potential PET-OMat, first guess at the structure, which DFT may not use (11 atoms): 12 s on 4 vCPUs (AMD EPYC).", "r²SCAN single point, 10 runs: from 12 s (11 atoms, 30 k-points, light settings) to 1.7 min (22 atoms, 16 k-points, spin-polarised, light settings) on 4 vCPUs (Intel Xeon), summing to 8.0 min.", "r²SCAN single point, 11 runs (spin-polarised): from 11 s (22 atoms, 18 k-points, light settings) to 65 s (22 atoms, 96 k-points) on 16 vCPUs, summing to 4.7 min.", "r²SCAN relaxation (11 atoms, 45 k-points, spin-polarised, 6 steps): 33 s on 16 vCPUs (Intel Xeon).", "r²SCAN single point with band energies, 2 runs (11 atoms, 192 k-points, spin-polarised): 22 s (bands at 99 k-points) and 23 s (bands at 21 k-points) on 16 vCPUs (Intel Xeon).", "r²SCAN single point with band energies (11 atoms, 30 k-points, bands at 15 k-points, spin-polarised): 45 s on 4 vCPUs (Intel Xeon).", "r²SCAN+SOC single point with band energies, 2 runs (11 atoms, 30 k-points): 54 s (bands at 15 k-points) and 92 s (with a search for the band edges over many further k-points) on 16 vCPUs.", "Together these used 2.9 vCPU-hours."]}}